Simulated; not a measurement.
{"what": "the Al 2p XPS line, atom by atom", "series": ["the Al 2p line in this stack, by the atom's bonds and depth, with typical atoms of the commonest and the most unlike bondings", "the Al 2p line of Al in each bonding at an interface, from that of the Al₀.₂₅Ga₀.₇₅N there, by the stack"], "stack": "SiO₂ on the polar faces of Al₀.₂₅Ga₀.₇₅N", "model": "The clean cell has 266 atoms and is 11.5 × 11.5 Å in the plane. It repeats 12 Å of Al₀.₂₅Ga₀.₇₅N and 13 Å of amorphous SiO₂, with no vacuum. In the plane the Al₀.₂₅Ga₀.₇₅N has r²SCAN's lattice constant of GaN (a = 3.184 Å). About a quarter of each plane's cations are Al, at random, but its band edges are an ordered alloy's. The film is one small, fully bonded network of about 2.3 g/cm³, which stands in for the glass. Interface 1 has nine Ga–O and three Al–O bonds to the film. Interface 2 has seven N–Si and four N–Ga bonds to the film, with four Ga atoms in the film beside it. Both faces' bonding was chosen by counting electrons, to fill every bond and to offset the crystal's polarisation. The cell has one threefold Al atom and three threefold O atoms. The cell began with the bonds of a model of SiO₂ on the polar faces of GaN. That is one of 48 networks that were annealed by switching bonds under a model of springs, with six H atoms on chosen sorts of site. The learned potential PET-MAD relaxed the lowest, and r²SCAN chose among eight for a low energy, a clean gap, a small field in the channel and a usual density. The cell was aged until 47 anneals and pushes with PET-MAD proposed nothing that r²SCAN put 0.01 eV lower. r²SCAN then relaxed its atoms and its period. A real interface has many local structures, and this is only one.", "method": "XPS binding energies by ΔSCF in VASP 6.6.1, with plane waves to 420 eV and PAW potentials, in the screened hybrid HSE06, the meta-GGA r²SCAN and the GGA PBEsol, each self-consistent. A binding energy is the total energy with one core electron taken from one atom, less the ground state's, with the atoms held. The valence electrons relax about the hole. The hole is spherical and has no spin, and the other core electrons are frozen, so there are no multiplets, spin–orbit splittings, satellites or widths. The structures were relaxed beforehand in our DFT code's HSE06. The runs have the one k-point (¼, ¼, ¼). The electron leaves the cell, and the hole's periodic images are removed by this study's own solution of Komsa and Pasquarello's model, with the layers' calculated optical permittivities. That leaves a lone hole at its nearest interface, with the thick layer on each side going on for ever, and with any layer of under 8.5 Å between them as it is. No layer has free carriers. The PAW files are Al_GW, Ga_d, H, N, O and Si_GW. VASP's warning from BRMIX comes once, as a charged cell's run starts from neutral atoms' densities, and is harmless there. Where mixing didn't settle, a run went on by direct minimisation, and any error from FEXCP is that first try's.", "known_errors": "Against measurements, this study's HSE06 values (r²SCAN's at metals) were off on average by 0.32 eV (28.4%) in 55 shifts of atoms at interfaces or defects (with the right sign in 50 of the 51 of 0.3 eV or more), 0.33 eV (12.1%) in 16 shifts between layers (with the right sign in 16 of the 16 of 0.3 eV or more) and 0.42 eV (42% of a typical shift of 1 eV) in 38 lines counted from another element's or from a metal's Fermi level. Our marks are 25% with nine right signs in ten for each of the first two groups, and 0.5 eV for the third. By those, the first misses. Without GeO₂'s values, whose miss led us to change Ge's PAW file, the first group was 0.29 eV (26.6%) off, and the first misses. 49 more measured values have no calculated one. A measured peak's assignment to a bonding is itself often inferred, and some were measured on another shell, as Ga's and Ge's 3d. As a test of the frozen core, HSE06's shifts between gas molecules were set against all-electron ΔSCF in PySCF: Al 2p was, on average over 2 shifts, 0.15 eV (12%) off. In r²SCAN, a cell of twice the area moved six shifts in three clean stacks by up to 0.04 eV (4% of a shift of 1 eV), and a 4 × 4 mesh of k-points by up to 0.01. A shift between two layers includes this model's interface dipole. Its error can only be judged from the band offsets, which have the functional's own error too. In our DFT code's HSE06 its barrier for holes from Al₀.₂₅Ga₀.₇₅N into amorphous SiO₂, at its (0001) face, is 2.27 eV (70%) under one laboratory's measurement.", "conventions": "A shift is positive where the binding energy is higher, and counts from a layer's mean line in the clean stack: Al 2p from that of the Al₀.₂₅Ga₀.₇₅N. A mean line is that of the layer's regular inner atoms, with their mean initial state and the mean screening of up to three of them. A shift's initial-state part is that of the core's Kohn–Sham level in the ground state, and its final-state part is the rest, which comes from how the hole is screened. Each binding energy is calculated as a difference from the same line in a gas, and put on an absolute scale by the measured Al 2p at 79.33 eV in Al(C₅H₇O₂)₃ (as given in Schaaf, Lawrence Berkeley Laboratory preprint LBL-4176, 1975, on an old scale that is probably about 0.2 eV low). A shift uses no measured value. The valence edge of Al₀.₂₅Ga₀.₇₅N is its bulk's, at the layer's middle in the clean stack, in each functional's own bands, and a crystal's includes spin–orbit coupling. Its distance from this cell's last filled level is our DFT code's, with r²SCAN's for PBEsol. A measurement from the Fermi level is higher by that level's height over the edge. An IAO charge is an atom's charge in our DFT code's intrinsic atomic orbitals, in HSE06, without the hole. Atoms keep their numbers in the clean stack. A depth counts from the plane that divides two layers, which an interface's own atoms can lie on either side of. Interface 1 is the metal face, (0001), of Al₀.₂₅Ga₀.₇₅N under SiO₂. Interface 2 is the N face, (000-1), of Al₀.₂₅Ga₀.₇₅N under SiO₂.", "mean_lines": [{"line": "Al 2p", "layer": "Al₀.₂₅Ga₀.₇₅N", "inner_atoms": 12, "of_which_a_hole_counts_in_the_mean": 1, "shift_eV": "the zero", "Al 2p binding energy from the valence edge of Al₀.₂₅Ga₀.₇₅N, eV": {"HSE06": 71.51, "r²SCAN": 72.07, "PBEsol": 72.4}, "standard_deviation_of_their_initial_state_shifts_in_PBEsol_eV": 0.14, "slope_of_the_layer's_initial_state_shifts_along_z_in_PBEsol_eV_per_nm": -0.15, "part of the line that is screening by the other layers, in the continuum model, eV": 0.05}], "atoms_with_a_hole": [{"atom": "Al81", "place": "5.9 Å into the Al₀.₂₅Ga₀.₇₅N from interface 1", "bonds_angstrom": {"N65": 1.891, "N96": 1.903, "N63": 1.908, "N66": 1.919}, "iao_charge": 1.07, "Al 2p shift, eV": {"HSE06": 0.02, "r²SCAN": 0.02, "PBEsol": 0.01}, "parts_of_PBEsol's_shift_eV": {"initial_state": 0.01, "final_state": 0.0}}, {"atom": "Al141", "place": "1.1 Å into the Al₀.₂₅Ga₀.₇₅N from interface 1", "bonds_angstrom": {"N123": 1.809, "N125": 1.817, "N126": 1.829}, "bond_angles_degrees": [116, 118, 120], "iao_charge": 1.2, "Al 2p shift, eV": {"HSE06": 0.67, "r²SCAN": 0.6, "PBEsol": 0.59}, "parts_of_PBEsol's_shift_eV": {"initial_state": 0.49, "final_state": 0.1}}, {"atom": "Al136", "place": "0.8 Å into the Al₀.₂₅Ga₀.₇₅N from interface 1", "bonds_angstrom": {"O153": 1.748, "N129": 1.902, "N122": 1.912, "N121": 1.929}, "iao_charge": 1.17, "Al 2p shift, eV": {"HSE06": 0.01, "r²SCAN": 0.01, "PBEsol": 0.0}, "parts_of_PBEsol's_shift_eV": {"initial_state": -0.26, "final_state": 0.26}}, {"atom": "Al23", "place": "1.4 Å into the Al₀.₂₅Ga₀.₇₅N from interface 2", "bonds_angstrom": {"N8": 1.877, "N5": 1.9, "N38": 1.9, "N11": 1.931}, "iao_charge": 1.07, "Al 2p shift, eV": {"HSE06": 0.26, "r²SCAN": 0.26, "PBEsol": 0.25}, "parts_of_PBEsol's_shift_eV": {"initial_state": 0.12, "final_state": 0.13}}], "agreement_of_the_functionals_on_those_shifts": {"margin": 0.1, "all methods": {"on_each_atom's_sign": {"agree": 2, "disagree": 0, "too_close_to_tell": 2}, "on_each_pair's_order": {"agree": 5, "disagree": 0, "too_close_to_tell": 1}}, "r²SCAN against HSE06": {"on_each_atom's_sign": {"agree": 2, "disagree": 0, "too_close_to_tell": 2}, "on_each_pair's_order": {"agree": 5, "disagree": 0, "too_close_to_tell": 1}, "mean_difference": -0.0175, "mean_absolute_difference_as_percent_of_the_mean_size": 7.3, "mean_absolute_difference_in_changes_between_atoms_as_percent_of_their_mean_size": 9.5}, "PBEsol against HSE06": {"on_each_atom's_sign": {"agree": 2, "disagree": 0, "too_close_to_tell": 2}, "on_each_pair's_order": {"agree": 5, "disagree": 0, "too_close_to_tell": 1}, "mean_difference": -0.0275, "mean_absolute_difference_as_percent_of_the_mean_size": 11.5, "mean_absolute_difference_in_changes_between_atoms_as_percent_of_their_mean_size": 9.5}}, "PBEsol's initial-state shifts of all the Al atoms, with no hole": [{"layer": "Al₀.₂₅Ga₀.₇₅N", "bonded_to": "three N", "atoms": 1, "mean_eV": 0.49}, {"layer": "Al₀.₂₅Ga₀.₇₅N", "bonded_to": "four N", "atoms": 16, "mean_eV": 0.0, "range_eV": [-0.36, 0.27]}, {"layer": "Al₀.₂₅Ga₀.₇₅N", "bonded_to": "three N and one O", "atoms": 3, "mean_eV": -0.01, "range_eV": [-0.57, 0.8]}], "median minutes for one hole on 32 CPUs, with each functional starting from the last one's orbitals": {"PBEsol": 5.3, "r²SCAN": 5.3, "HSE06": 45.8}, "run_times": ["single points of the ground state in VASP, in PBEsol, then r²SCAN, then HSE06 (266 atoms): 3,289 s on 32 vCPUs (AMD EPYC).", "single points with a core hole in VASP, in PBEsol, then r²SCAN, then HSE06, 4 runs (266 atoms): 2,857 to 3,966 s each on 32 vCPUs (AMD EPYC)."]}